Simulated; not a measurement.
{"material": "amorphous Zr₀.₆Zn₀.₄O₁.₆ on GaN", "family": "amorphous insulators on GaN and silicon carbide", "design": {"channel": "GaN", "host": "Zr", "guest": "Zn", "share": 0.4, "nitrogen": 0}, "what": "one periodic stack of amorphous Zr₀.₆Zn₀.₄O₁.₆ and GaN(0001), with two interfaces", "formula": "Ga120Zn18Zr27H18N120O81", "method": "Quenched from the melt with the learned potential PET-MAD, and partly relaxed in r²SCAN with the channel's inner planes held. The barriers use this stack's line-up, HSE06 edges for the channel, and dielectric-dependent PBE0 edges for the vibrating glass. The channel is two mirrored halves, whose backs are capped with hydrogen and face each other across a gap.", "check_against_measurements": {"summary": "Barriers for holes were compared with 18 photoemission values from three groups, mostly of simple oxides on GaN. A change of insulator within one group's values was 0.63 eV off, against 1.03 eV for predicting no change, but among the metal oxides alone it was hardly better than predicting no change. Barriers for electrons failed the same check (1.6 eV off, no better than no change), and oxynitrides, the interface's own dipole and the other properties are unchecked.", "properties": {"barrier for holes": {"bar": "missed, with an error in a change of 0.63 eV, where 0.5 was allowed and predicting no change gives 1.03", "least_change_taken_as_resolved": "0.65 eV"}}, "failed": {"barrier for electrons": "an error in a change of 1.63 eV, against a bar of 0.50 and 1.60 for predicting no change"}}, "known_limit": "Against 12 measured cases on GaN and SiC, ten of this method's conduction edges were within about 0.8 eV, as often high as low. MgO's was about 3 eV too low, and that of an oxide of Al and Ti 1.5 eV too high. So a change in the barrier for electrons between insulators was no better than predicting none.", "caveats": ["By our own rule, a cell is partly crystallised if its cations' strongest Bragg peak is over half a perfect crystal's. Glassy ones have 0.15 to 0.4 of it, and some lie between.", "The hybrid's gaps of these glasses can miss those of real films by about 2 eV either way. Silica's is 9.9 eV against a measured 8.9 (Afanas'ev and Stesmans, 2000), and MgO's barriers on GaN are 2.3 eV for holes and 0.1 for electrons, against a measured 1.2 and 2.8 (Supardan and colleagues, 2019)."], "against_photoemission": "This very pair wasn't compared. In the check's ZrO₂ on GaN, the insulator's conduction edge over the channel's valence edge is 0.32 eV below one group's measured value, and the barrier for holes is 0.75 eV above one group's measured value. This design may miss by another amount.", "quench_ps": 13.8, "partly_crystallised": false, "strongest_bragg_peak_of_the_cations": 0.21, "barriers_ev": {"electrons": 1.329, "holes": 0.802}, "r2scan_gap_at_one_k_point_ev": 2.344, "largest_force_left_ev_angstrom": 0.079, "structure_from_learned_potential": {"lattice_angstrom": [[9.567, 5.524, 0.0], [-9.567, 5.524, 0.0], [0.0, 0.0, 46.941]], "sites_fractional": [["Ga", 0.9988, 0.4993, 0.5974], ["Ga", 0.1678, 0.8329, 0.5965], ["Ga", 0.9992, 0.9989, 0.5969], ["Ga", 0.1712, 0.3364, 0.596], ["Ga", 0.3341, 0.6667, 0.599], ["Ga", 0.3308, 0.167, 0.5996], ["Ga", 0.5005, 0.4983, 0.5969], ["Ga", 0.6645, 0.8315, 0.5965], ["Ga", 0.5026, 0.0029, 0.5977], ["Ga", 0.6682, 0.3347, 0.5989], ["Ga", 0.8355, 0.6679, 0.5978], ["Ga", 0.8346, 0.1656, 0.5972], ["N", 0.1673, 0.6652, 0.5843], ["N", 0.335, 0.0027, 0.5847], ["N", 0.165, 0.1657, 0.5839], ["N", 0.3369, 0.5035, 0.5835], ["N", 0.4993, 0.835, 0.584], ["N", 0.5001, 0.3304, 0.5846], ["N", 0.6684, 0.6663, 0.5839], ["N", 0.8322, 0.9993, 0.5838], ["N", 0.6698, 0.1691, 0.5847], ["N", 0.8323, 0.5003, 0.5842], ["N", 0.0009, 0.8329, 0.5836], ["N", 0.0003, 0.3313, 0.5837], ["Ga", 0.1671, 0.6662, 0.5426], ["Ga", 0.3338, 0.001, 0.5428], ["Ga", 0.1668, 0.1664, 0.5424], ["Ga", 0.3342, 0.5012, 0.5422], ["Ga", 0.4995, 0.8334, 0.5425], ["Ga", 0.4999, 0.3324, 0.5429], ["Ga", 0.6671, 0.6665, 0.5424], ["Ga", 0.8333, 0.0001, 0.5422], ["Ga", 0.6671, 0.1673, 0.5427], ["Ga", 0.8329, 0.4999, 0.5426], ["Ga", 0.9999, 0.8329, 0.5422], ["Ga", 1.0, 0.3329, 0.5423], ["N", 0.0, 0.5, 0.5288], ["N", 0.1667, 0.8333, 0.5288], ["N", 0.0, 0.0, 0.5288], ["N", 0.1667, 0.3333, 0.5288], ["N", 0.3333, 0.6667, 0.5288], ["N", 0.3333, 0.1667, 0.5288], ["N", 0.5, 0.5, 0.5288], ["N", 0.6667, 0.8333, 0.5288], ["N", 0.5, 0.0, 0.5288], ["N", 0.6667, 0.3333, 0.5288], ["N", 0.8333, 0.6667, 0.5288], ["N", 0.8333, 0.1667, 0.5288], ["Ga", 0.0, 0.5, 0.4871], ["Ga", 0.1667, 0.8333, 0.4871], ["Ga", 0.0, 0.0, 0.4871], ["Ga", 0.1667, 0.3333, 0.4871], ["Ga", 0.3333, 0.6667, 0.4871], ["Ga", 0.3333, 0.1667, 0.4871], ["Ga", 0.5, 0.5, 0.4871], ["Ga", 0.6667, 0.8333, 0.4871], ["Ga", 0.5, 0.0, 0.4871], ["Ga", 0.6667, 0.3333, 0.4871], ["Ga", 0.8333, 0.6667, 0.4871], ["Ga", 0.8333, 0.1667, 0.4871], ["N", 0.1667, 0.6667, 0.4734], ["N", 0.3333, 1.0, 0.4734], ["N", 0.1667, 0.1667, 0.4734], ["N", 0.3333, 0.5, 0.4734], ["N", 0.5, 0.8333, 0.4734], ["N", 0.5, 0.3333, 0.4734], ["N", 0.6667, 0.6667, 0.4734], ["N", 0.8333, 1.0, 0.4734], ["N", 0.6667, 0.1667, 0.4734], ["N", 0.8333, 0.5, 0.4734], ["N", 0.0, 0.8333, 0.4734], ["N", 1.0, 0.3333, 0.4734], ["Ga", 0.1667, 0.6667, 0.4317], ["Ga", 0.3333, 1.0, 0.4317], ["Ga", 0.1667, 0.1667, 0.4317], ["Ga", 0.3333, 0.5, 0.4317], ["Ga", 0.5, 0.8333, 0.4317], ["Ga", 0.5, 0.3333, 0.4317], ["Ga", 0.6667, 0.6667, 0.4317], ["Ga", 0.8333, 1.0, 0.4317], ["Ga", 0.6667, 0.1667, 0.4317], ["Ga", 0.8333, 0.5, 0.4317], ["Ga", 0.0, 0.8333, 0.4317], ["Ga", 1.0, 0.3333, 0.4317], ["N", 0.0, 0.5, 0.4181], ["N", 0.1667, 0.8333, 0.4181], ["N", 0.0, 0.0, 0.4181], ["N", 0.1667, 0.3333, 0.4181], ["N", 0.3333, 0.6667, 0.4181], ["N", 0.3333, 0.1667, 0.4181], ["N", 0.5, 0.5, 0.4181], ["N", 0.6667, 0.8333, 0.4181], ["N", 0.5, 0.0, 0.4181], ["N", 0.6667, 0.3333, 0.4181], ["N", 0.8333, 0.6667, 0.4181], ["N", 0.8333, 0.1667, 0.4181], ["Ga", 0.0, 0.5, 0.3764], ["Ga", 0.1667, 0.8333, 0.3764], ["Ga", 0.0, 0.0, 0.3764], ["Ga", 0.1667, 0.3333, 0.3764], ["Ga", 0.3333, 0.6667, 0.3764], ["Ga", 0.3333, 0.1667, 0.3764], ["Ga", 0.5, 0.5, 0.3764], ["Ga", 0.6667, 0.8333, 0.3764], ["Ga", 0.5, 0.0, 0.3764], ["Ga", 0.6667, 0.3333, 0.3764], ["Ga", 0.8333, 0.6667, 0.3764], ["Ga", 0.8333, 0.1667, 0.3764], ["N", 0.1667, 0.6667, 0.3628], ["N", 0.3333, 1.0, 0.3628], ["N", 0.1667, 0.1667, 0.3628], ["N", 0.3333, 0.5, 0.3628], ["N", 0.5, 0.8333, 0.3628], ["N", 0.5, 0.3333, 0.3628], ["N", 0.6667, 0.6667, 0.3628], ["N", 0.8333, 1.0, 0.3628], ["N", 0.6667, 0.1667, 0.3628], ["N", 0.8333, 0.5, 0.3628], ["N", 0.0, 0.8333, 0.3628], ["N", 1.0, 0.3333, 0.3628], ["H", 0.3333, 1.0, 0.341], ["H", 0.1667, 0.1667, 0.341], ["H", 0.3333, 0.5, 0.341], ["H", 0.5, 0.8333, 0.341], ["H", 0.6667, 0.6667, 0.341], ["H", 0.6667, 0.1667, 0.341], ["H", 0.8333, 0.5, 0.341], ["H", 0.0, 0.8333, 0.341], ["H", 1.0, 0.3333, 0.341], ["Ga", 0.0023, 0.5017, 0.0002], ["Ga", 0.1651, 0.8345, 0.9991], ["Ga", 0.0018, 0.0012, 0.0012], ["Ga", 0.1686, 0.3361, 0.0004], ["Ga", 0.3337, 0.6656, 0.0008], ["Ga", 0.3325, 0.1669, 0.9985], ["Ga", 0.501, 0.5, 0.0014], ["Ga", 0.6681, 0.835, 0.002], ["Ga", 0.4951, 0.9969, 0.0014], ["Ga", 0.6672, 0.3299, 0.0005], ["Ga", 0.8318, 0.665, 0.0005], ["Ga", 0.838, 0.1688, 0.9999], ["N", 0.1688, 0.6704, 0.0132], ["N", 0.3305, 0.0013, 0.0137], ["N", 0.1686, 0.1693, 0.0134], ["N", 0.334, 0.4997, 0.0143], ["N", 0.499, 0.8326, 0.0147], ["N", 0.4991, 0.331, 0.0134], ["N", 0.6667, 0.667, 0.0142], ["N", 0.8359, 0.0024, 0.0142], ["N", 0.667, 0.1624, 0.0132], ["N", 0.834, 0.4993, 0.0137], ["N", 0.9984, 0.8321, 0.0139], ["N", 0.0022, 0.3344, 0.0142], ["Ga", 0.1671, 0.6676, 0.055], ["Ga", 0.3325, 0.0003, 0.0551], ["Ga", 0.1676, 0.1673, 0.0551], ["Ga", 0.3333, 0.4999, 0.0556], ["Ga", 0.4997, 0.8332, 0.0558], ["Ga", 0.4995, 0.3323, 0.0551], ["Ga", 0.6669, 0.6667, 0.0557], ["Ga", 0.834, 0.0009, 0.0556], ["Ga", 0.667, 0.166, 0.0551], ["Ga", 0.8337, 0.5, 0.0552], ["Ga", 0.0001, 0.833, 0.0553], ["Ga", 0.0004, 0.3334, 0.0554], ["N", 0.0, 0.5, 0.069], ["N", 0.1667, 0.8333, 0.069], ["N", 0.0, 0.0, 0.069], ["N", 0.1667, 0.3333, 0.069], ["N", 0.3333, 0.6667, 0.069], ["N", 0.3333, 0.1667, 0.069], ["N", 0.5, 0.5, 0.069], ["N", 0.6667, 0.8333, 0.069], ["N", 0.5, 0.0, 0.069], ["N", 0.6667, 0.3333, 0.069], ["N", 0.8333, 0.6667, 0.069], ["N", 0.8333, 0.1667, 0.069], ["Ga", 0.0, 0.5, 0.1107], ["Ga", 0.1667, 0.8333, 0.1107], ["Ga", 0.0, 0.0, 0.1107], ["Ga", 0.1667, 0.3333, 0.1107], ["Ga", 0.3333, 0.6667, 0.1107], ["Ga", 0.3333, 0.1667, 0.1107], ["Ga", 0.5, 0.5, 0.1107], ["Ga", 0.6667, 0.8333, 0.1107], ["Ga", 0.5, 0.0, 0.1107], ["Ga", 0.6667, 0.3333, 0.1107], ["Ga", 0.8333, 0.6667, 0.1107], ["Ga", 0.8333, 0.1667, 0.1107], ["N", 0.1667, 0.6667, 0.1243], ["N", 0.3333, 1.0, 0.1243], ["N", 0.1667, 0.1667, 0.1243], ["N", 0.3333, 0.5, 0.1243], ["N", 0.5, 0.8333, 0.1243], ["N", 0.5, 0.3333, 0.1243], ["N", 0.6667, 0.6667, 0.1243], ["N", 0.8333, 1.0, 0.1243], ["N", 0.6667, 0.1667, 0.1243], ["N", 0.8333, 0.5, 0.1243], ["N", 0.0, 0.8333, 0.1243], ["N", 1.0, 0.3333, 0.1243], ["Ga", 0.1667, 0.6667, 0.166], ["Ga", 0.3333, 1.0, 0.166], ["Ga", 0.1667, 0.1667, 0.166], ["Ga", 0.3333, 0.5, 0.166], ["Ga", 0.5, 0.8333, 0.166], ["Ga", 0.5, 0.3333, 0.166], ["Ga", 0.6667, 0.6667, 0.166], ["Ga", 0.8333, 1.0, 0.166], ["Ga", 0.6667, 0.1667, 0.166], ["Ga", 0.8333, 0.5, 0.166], ["Ga", 0.0, 0.8333, 0.166], ["Ga", 1.0, 0.3333, 0.166], ["N", 0.0, 0.5, 0.1796], ["N", 0.1667, 0.8333, 0.1796], ["N", 0.0, 0.0, 0.1796], ["N", 0.1667, 0.3333, 0.1796], ["N", 0.3333, 0.6667, 0.1796], ["N", 0.3333, 0.1667, 0.1796], ["N", 0.5, 0.5, 0.1796], ["N", 0.6667, 0.8333, 0.1796], ["N", 0.5, 0.0, 0.1796], ["N", 0.6667, 0.3333, 0.1796], ["N", 0.8333, 0.6667, 0.1796], ["N", 0.8333, 0.1667, 0.1796], ["Ga", 0.0, 0.5, 0.2213], ["Ga", 0.1667, 0.8333, 0.2213], ["Ga", 0.0, 0.0, 0.2213], ["Ga", 0.1667, 0.3333, 0.2213], ["Ga", 0.3333, 0.6667, 0.2213], ["Ga", 0.3333, 0.1667, 0.2213], ["Ga", 0.5, 0.5, 0.2213], ["Ga", 0.6667, 0.8333, 0.2213], ["Ga", 0.5, 0.0, 0.2213], ["Ga", 0.6667, 0.3333, 0.2213], ["Ga", 0.8333, 0.6667, 0.2213], ["Ga", 0.8333, 0.1667, 0.2213], ["N", 0.1667, 0.6667, 0.2349], ["N", 0.3333, 1.0, 0.2349], ["N", 0.1667, 0.1667, 0.2349], ["N", 0.3333, 0.5, 0.2349], ["N", 0.5, 0.8333, 0.2349], ["N", 0.5, 0.3333, 0.2349], ["N", 0.6667, 0.6667, 0.2349], ["N", 0.8333, 1.0, 0.2349], ["N", 0.6667, 0.1667, 0.2349], ["N", 0.8333, 0.5, 0.2349], ["N", 0.0, 0.8333, 0.2349], ["N", 1.0, 0.3333, 0.2349], ["H", 0.3333, 1.0, 0.2567], ["H", 0.1667, 0.1667, 0.2567], ["H", 0.3333, 0.5, 0.2567], ["H", 0.5, 0.8333, 0.2567], ["H", 0.6667, 0.6667, 0.2567], ["H", 0.6667, 0.1667, 0.2567], ["H", 0.8333, 0.5, 0.2567], ["H", 0.0, 0.8333, 0.2567], ["H", 1.0, 0.3333, 0.2567], ["Zr", 0.0155, 0.3395, 0.6584], ["O", 0.6747, 0.1459, 0.813], ["O", 0.6618, 0.0282, 0.9194], ["O", 0.0211, 0.2573, 0.8522], ["Zr", 0.0761, 0.0698, 0.7141], ["O", 0.9342, 0.4887, 0.8147], ["O", 0.6403, 0.4445, 0.9051], ["O", 0.8636, 0.1853, 0.9601], ["O", 0.7887, 0.9458, 0.8054], ["O", 0.3531, 0.3535, 0.9066], ["Zr", 0.0158, 0.3607, 0.9349], ["Zn", 0.7401, 0.2562, 0.7738], ["O", 0.7436, 0.0696, 0.8609], ["O", 0.8692, 0.638, 0.859], ["Zr", 0.5086, 0.8371, 0.9395], ["O", 0.1553, 0.9499, 0.907], ["Zn", 0.8496, 0.1977, 0.7248], ["O", 0.1849, 0.362, 0.6353], ["Zn", 0.4932, 0.6524, 0.6545], ["O", 0.0476, 0.1978, 0.9092], ["O", 0.3013, 0.18, 0.6375], ["O", 0.4788, 0.7447, 0.7274], ["O", 0.6595, 0.3687, 0.7901], ["Zn", 0.2565, 0.1977, 0.8128], ["O", 0.4604, 0.8826, 0.7968], ["Zn", 0.8926, 0.0313, 0.8809], ["O", 0.1731, 0.9671, 0.6881], ["O", 0.0835, 0.9312, 0.742], ["O", 0.5771, 0.4045, 0.8455], ["O", 0.6637, 0.3244, 0.9619], ["Zr", 0.494, 0.2884, 0.7149], ["O", 0.3349, 0.8208, 0.6924], ["Zn", 0.1548, 0.1661, 0.9403], ["O", 0.9945, 0.6973, 0.6934], ["Zr", 0.825, 0.4914, 0.8909], ["Zr", 0.5308, 0.9545, 0.7209], ["O", 0.0925, 0.8297, 0.8268], ["O", 0.9841, 0.466, 0.6353], ["O", 0.4803, 0.1235, 0.8576], ["Zr", 0.1715, 0.845, 0.7208], ["O", 0.3585, 0.5145, 0.6887], ["O", 0.5041, 0.4965, 0.6361], ["O", 0.7844, 0.3609, 0.8578], ["Zn", 0.8318, 0.0096, 0.9415], ["O", 0.2968, 0.5197, 0.8542], ["O", 0.3527, 0.6884, 0.6381], ["Zr", 0.9327, 0.4984, 0.7081], ["O", 0.492, 0.1495, 0.9105], ["O", 0.6619, 0.8264, 0.636], ["O", 0.7308, 0.4476, 0.6984], ["Zr", 0.3239, 0.6795, 0.879], ["O", 0.2827, 0.2297, 0.8568], ["Zn", 0.9475, 0.116, 0.7795], ["O", 0.5053, 0.4977, 0.9618], ["O", 0.3842, 0.1471, 0.7938], ["Zr", 0.9686, 0.8238, 0.9363], ["O", 0.8654, 0.8994, 0.9134], ["Zr", 0.0541, 0.8127, 0.8706], ["Zr", 0.2906, 0.3049, 0.6651], ["Zn", 0.4999, 0.3926, 0.7788], ["O", 0.9601, 0.9293, 0.857], ["O", 0.3638, 0.6615, 0.962], ["O", 0.8325, 0.1528, 0.6393], ["O", 0.1509, 0.851, 0.9599], ["Zr", 0.5558, 0.0274, 0.8822], ["O", 0.8031, 0.6881, 0.8038], ["Zr", 0.619, 0.9437, 0.8206], ["O", 0.8444, 0.6654, 0.6381], ["O", 0.3099, 0.1489, 0.9585], ["O", 0.3545, 0.3903, 0.7993], ["O", 0.6717, 0.3328, 0.6392], ["Zn", 0.2924, 0.5072, 0.8106], ["O", 0.3639, 0.9524, 0.7415], ["Zn", 0.3404, 0.8491, 0.6509], ["O", 0.1983, 0.5922, 0.7966], ["Zr", 0.8696, 0.2734, 0.8333], ["O", 0.4677, 0.6781, 0.9108], ["O", 0.6736, 0.0973, 0.747], ["O", 0.6475, 0.6635, 0.6827], ["Zr", 0.3202, 0.9995, 0.934], ["O", 0.6698, 0.8615, 0.9634], ["O", 0.4901, 0.3557, 0.678], ["Zn", 0.6887, 0.2046, 0.9369], ["O", 0.1655, 0.7021, 0.8654], ["Zn", 0.6608, 0.4836, 0.946], ["O", 0.4556, 0.9681, 0.9622], ["O", 0.1684, 0.8354, 0.6361], ["Zn", 0.3814, 0.9839, 0.7819], ["O", 0.1862, 0.3475, 0.9598], ["O", 0.822, 0.6639, 0.9609], ["O", 0.0265, 0.4937, 0.9623], ["Zn", 0.5362, 0.2143, 0.8203], ["O", 0.9664, 0.1314, 0.7387], ["O", 0.5103, 0.0187, 0.6377], ["Zr", 0.2848, 0.6315, 0.7071], ["O", 0.0967, 0.4878, 0.6892], ["O", 0.9296, 0.2714, 0.7918], ["Zn", 0.1225, 0.6706, 0.8221], ["Zn", 0.0301, 0.4713, 0.7767], ["O", 0.4878, 0.8447, 0.8577], ["O", 0.1932, 0.4864, 0.9079], ["Zr", 0.4695, 0.2879, 0.8785], ["Zr", 0.7672, 0.5167, 0.8229], ["O", 0.5354, 0.454, 0.7398], ["Zr", 0.6551, 0.1711, 0.6636], ["O", 0.0012, 0.0038, 0.9618], ["O", 0.8552, 0.3486, 0.9131], ["O", 0.0745, 0.0716, 0.7984], ["Zr", 0.8063, 0.965, 0.6611], ["O", 0.674, 0.0006, 0.6868], ["O", 0.3823, 0.8681, 0.9078], ["O", 0.8465, 0.2869, 0.6887], ["O", 0.537, 0.1347, 0.6988], ["O", 0.9118, 0.9178, 0.6894], ["Zr", 0.9418, 0.8871, 0.8151], ["Zr", 0.3647, 0.5001, 0.9351], ["Zr", 0.0203, 0.8395, 0.6609], ["O", 0.1351, 0.6434, 0.7327], ["O", 0.8927, 0.3955, 0.7458], ["O", 0.0796, 0.2051, 0.6802], ["O", 0.9675, 0.6811, 0.9084], ["Zr", 0.1908, 0.3268, 0.8759], ["Zn", 0.5372, 0.6022, 0.7168], ["O", 0.2891, 0.2206, 0.7119], ["Zr", 0.6788, 0.5216, 0.6628], ["O", 0.9686, 0.9674, 0.6358]]}, "structure_after_r2scan": {"lattice_angstrom": [[9.567, 5.524, 0.0], [-9.567, 5.524, 0.0], [0.0, 0.0, 46.941]], "sites_fractional": [["Ga", 0.9976, 0.4983, 0.5972], ["Ga", 0.1658, 0.8314, 0.5968], ["Ga", 0.9977, 0.997, 0.597], ["Ga", 0.169, 0.3348, 0.5962], ["Ga", 0.334, 0.6659, 0.5989], ["Ga", 0.3286, 0.1661, 0.5994], ["Ga", 0.4998, 0.4978, 0.5967], ["Ga", 0.6643, 0.8313, 0.5972], ["Ga", 0.5005, 0.0012, 0.5978], ["Ga", 0.6663, 0.333, 0.5987], ["Ga", 0.8329, 0.6655, 0.598], ["Ga", 0.8328, 0.1649, 0.5971], ["N", 0.1668, 0.6645, 0.5843], ["N", 0.333, 0.0014, 0.5848], ["N", 0.1629, 0.1647, 0.5838], ["N", 0.3352, 0.5018, 0.5836], ["N", 0.4993, 0.8345, 0.5841], ["N", 0.4985, 0.3293, 0.5845], ["N", 0.6676, 0.6665, 0.5839], ["N", 0.8313, 0.9987, 0.5839], ["N", 0.6677, 0.1675, 0.5846], ["N", 0.8308, 0.4989, 0.5841], ["N", 0.9989, 0.8308, 0.5837], ["N", 0.999, 0.3305, 0.5837], ["Ga", 0.1671, 0.6663, 0.5427], ["Ga", 0.3336, 0.0009, 0.5429], ["Ga", 0.1665, 0.1664, 0.5425], ["Ga", 0.3339, 0.5009, 0.5423], ["Ga", 0.4997, 0.8334, 0.5427], ["Ga", 0.4997, 0.3323, 0.5429], ["Ga", 0.6672, 0.6668, 0.5425], ["Ga", 0.8331, 0.9999, 0.5424], ["Ga", 0.6668, 0.1671, 0.5427], ["Ga", 0.8327, 0.4999, 0.5426], ["Ga", 0.9996, 0.8327, 0.5423], ["Ga", 0.9999, 0.3328, 0.5423], ["N", 0.0, 0.5, 0.5288], ["N", 0.1667, 0.8333, 0.5288], ["N", 0.0, 0.0, 0.5288], ["N", 0.1667, 0.3333, 0.5288], ["N", 0.3333, 0.6667, 0.5288], ["N", 0.3333, 0.1667, 0.5288], ["N", 0.5, 0.5, 0.5288], ["N", 0.6667, 0.8333, 0.5288], ["N", 0.5, 0.0, 0.5288], ["N", 0.6667, 0.3333, 0.5288], ["N", 0.8333, 0.6667, 0.5288], ["N", 0.8333, 0.1667, 0.5288], ["Ga", 0.0, 0.5, 0.4871], ["Ga", 0.1667, 0.8333, 0.4871], ["Ga", 0.0, 0.0, 0.4871], ["Ga", 0.1667, 0.3333, 0.4871], ["Ga", 0.3333, 0.6667, 0.4871], ["Ga", 0.3333, 0.1667, 0.4871], ["Ga", 0.5, 0.5, 0.4871], ["Ga", 0.6667, 0.8333, 0.4871], ["Ga", 0.5, 0.0, 0.4871], ["Ga", 0.6667, 0.3333, 0.4871], ["Ga", 0.8333, 0.6667, 0.4871], ["Ga", 0.8333, 0.1667, 0.4871], ["N", 0.1667, 0.6667, 0.4734], ["N", 0.3333, 1.0, 0.4734], ["N", 0.1667, 0.1667, 0.4734], ["N", 0.3333, 0.5, 0.4734], ["N", 0.5, 0.8333, 0.4734], ["N", 0.5, 0.3333, 0.4734], ["N", 0.6667, 0.6667, 0.4734], ["N", 0.8333, 1.0, 0.4734], ["N", 0.6667, 0.1667, 0.4734], ["N", 0.8333, 0.5, 0.4734], ["N", 0.0, 0.8333, 0.4734], ["N", 1.0, 0.3333, 0.4734], ["Ga", 0.1667, 0.6667, 0.4317], ["Ga", 0.3333, 1.0, 0.4317], ["Ga", 0.1667, 0.1667, 0.4317], ["Ga", 0.3333, 0.5, 0.4317], ["Ga", 0.5, 0.8333, 0.4317], ["Ga", 0.5, 0.3333, 0.4317], ["Ga", 0.6667, 0.6667, 0.4317], ["Ga", 0.8333, 1.0, 0.4317], ["Ga", 0.6667, 0.1667, 0.4317], ["Ga", 0.8333, 0.5, 0.4317], ["Ga", 0.0, 0.8333, 0.4317], ["Ga", 1.0, 0.3333, 0.4317], ["N", 0.0, 0.5, 0.4181], ["N", 0.1667, 0.8333, 0.4181], ["N", 0.0, 0.0, 0.4181], ["N", 0.1667, 0.3333, 0.4181], ["N", 0.3333, 0.6667, 0.4181], ["N", 0.3333, 0.1667, 0.4181], ["N", 0.5, 0.5, 0.4181], ["N", 0.6667, 0.8333, 0.4181], ["N", 0.5, 0.0, 0.4181], ["N", 0.6667, 0.3333, 0.4181], ["N", 0.8333, 0.6667, 0.4181], ["N", 0.8333, 0.1667, 0.4181], ["Ga", 0.0, 0.5, 0.3764], ["Ga", 0.1667, 0.8333, 0.3764], ["Ga", 0.0, 0.0, 0.3764], ["Ga", 0.1667, 0.3333, 0.3764], ["Ga", 0.3333, 0.6667, 0.3764], ["Ga", 0.3333, 0.1667, 0.3764], ["Ga", 0.5, 0.5, 0.3764], ["Ga", 0.6667, 0.8333, 0.3764], ["Ga", 0.5, 0.0, 0.3764], ["Ga", 0.6667, 0.3333, 0.3764], ["Ga", 0.8333, 0.6667, 0.3764], ["Ga", 0.8333, 0.1667, 0.3764], ["N", 0.1667, 0.6667, 0.3628], ["N", 0.3333, 1.0, 0.3628], ["N", 0.1667, 0.1667, 0.3628], ["N", 0.3333, 0.5, 0.3628], ["N", 0.5, 0.8333, 0.3628], ["N", 0.5, 0.3333, 0.3628], ["N", 0.6667, 0.6667, 0.3628], ["N", 0.8333, 1.0, 0.3628], ["N", 0.6667, 0.1667, 0.3628], ["N", 0.8333, 0.5, 0.3628], ["N", 0.0, 0.8333, 0.3628], ["N", 1.0, 0.3333, 0.3628], ["H", 0.3333, 1.0, 0.341], ["H", 0.1667, 0.1667, 0.341], ["H", 0.3333, 0.5, 0.341], ["H", 0.5, 0.8333, 0.341], ["H", 0.6667, 0.6667, 0.341], ["H", 0.6667, 0.1667, 0.341], ["H", 0.8333, 0.5, 0.341], ["H", 0.0, 0.8333, 0.341], ["H", 1.0, 0.3333, 0.341], ["Ga", 0.003, 0.5028, 0.9999], ["Ga", 0.1655, 0.8355, 0.9988], ["Ga", 0.0022, 0.002, 0.0009], ["Ga", 0.169, 0.3371, 0.0003], ["Ga", 0.3345, 0.6668, 0.0005], ["Ga", 0.3329, 0.1679, 0.9982], ["Ga", 0.5016, 0.5009, 0.0011], ["Ga", 0.6689, 0.8362, 0.0016], ["Ga", 0.4954, 0.9978, 0.0011], ["Ga", 0.6679, 0.331, 0.0002], ["Ga", 0.8324, 0.6661, 0.0002], ["Ga", 0.8384, 0.1698, 0.9996], ["N", 0.1697, 0.6715, 0.0131], ["N", 0.3309, 0.0022, 0.0135], ["N", 0.1692, 0.1702, 0.0133], ["N", 0.3348, 0.5008, 0.0141], ["N", 0.5, 0.8339, 0.0144], ["N", 0.4998, 0.332, 0.0132], ["N", 0.6674, 0.6681, 0.014], ["N", 0.8365, 0.0035, 0.0141], ["N", 0.6675, 0.1634, 0.013], ["N", 0.8346, 0.5004, 0.0135], ["N", 0.999, 0.833, 0.0136], ["N", 0.0026, 0.3354, 0.014], ["Ga", 0.1671, 0.6678, 0.0549], ["Ga", 0.3324, 0.0004, 0.055], ["Ga", 0.1676, 0.1675, 0.055], ["Ga", 0.3333, 0.5, 0.0555], ["Ga", 0.4998, 0.8333, 0.0556], ["Ga", 0.4994, 0.3324, 0.055], ["Ga", 0.667, 0.6669, 0.0555], ["Ga", 0.834, 0.001, 0.0554], ["Ga", 0.667, 0.1661, 0.055], ["Ga", 0.8338, 0.5002, 0.0551], ["Ga", 1.0, 0.8331, 0.0551], ["Ga", 0.0004, 0.3335, 0.0553], ["N", 0.0, 0.5, 0.069], ["N", 0.1667, 0.8333, 0.069], ["N", 0.0, 0.0, 0.069], ["N", 0.1667, 0.3333, 0.069], ["N", 0.3333, 0.6667, 0.069], ["N", 0.3333, 0.1667, 0.069], ["N", 0.5, 0.5, 0.069], ["N", 0.6667, 0.8333, 0.069], ["N", 0.5, 0.0, 0.069], ["N", 0.6667, 0.3333, 0.069], ["N", 0.8333, 0.6667, 0.069], ["N", 0.8333, 0.1667, 0.069], ["Ga", 0.0, 0.5, 0.1107], ["Ga", 0.1667, 0.8333, 0.1107], ["Ga", 0.0, 0.0, 0.1107], ["Ga", 0.1667, 0.3333, 0.1107], ["Ga", 0.3333, 0.6667, 0.1107], ["Ga", 0.3333, 0.1667, 0.1107], ["Ga", 0.5, 0.5, 0.1107], ["Ga", 0.6667, 0.8333, 0.1107], ["Ga", 0.5, 0.0, 0.1107], ["Ga", 0.6667, 0.3333, 0.1107], ["Ga", 0.8333, 0.6667, 0.1107], ["Ga", 0.8333, 0.1667, 0.1107], ["N", 0.1667, 0.6667, 0.1243], ["N", 0.3333, 1.0, 0.1243], ["N", 0.1667, 0.1667, 0.1243], ["N", 0.3333, 0.5, 0.1243], ["N", 0.5, 0.8333, 0.1243], ["N", 0.5, 0.3333, 0.1243], ["N", 0.6667, 0.6667, 0.1243], ["N", 0.8333, 1.0, 0.1243], ["N", 0.6667, 0.1667, 0.1243], ["N", 0.8333, 0.5, 0.1243], ["N", 0.0, 0.8333, 0.1243], ["N", 1.0, 0.3333, 0.1243], ["Ga", 0.1667, 0.6667, 0.166], ["Ga", 0.3333, 1.0, 0.166], ["Ga", 0.1667, 0.1667, 0.166], ["Ga", 0.3333, 0.5, 0.166], ["Ga", 0.5, 0.8333, 0.166], ["Ga", 0.5, 0.3333, 0.166], ["Ga", 0.6667, 0.6667, 0.166], ["Ga", 0.8333, 1.0, 0.166], ["Ga", 0.6667, 0.1667, 0.166], ["Ga", 0.8333, 0.5, 0.166], ["Ga", 0.0, 0.8333, 0.166], ["Ga", 1.0, 0.3333, 0.166], ["N", 0.0, 0.5, 0.1796], ["N", 0.1667, 0.8333, 0.1796], ["N", 0.0, 0.0, 0.1796], ["N", 0.1667, 0.3333, 0.1796], ["N", 0.3333, 0.6667, 0.1796], ["N", 0.3333, 0.1667, 0.1796], ["N", 0.5, 0.5, 0.1796], ["N", 0.6667, 0.8333, 0.1796], ["N", 0.5, 0.0, 0.1796], ["N", 0.6667, 0.3333, 0.1796], ["N", 0.8333, 0.6667, 0.1796], ["N", 0.8333, 0.1667, 0.1796], ["Ga", 0.0, 0.5, 0.2213], ["Ga", 0.1667, 0.8333, 0.2213], ["Ga", 0.0, 0.0, 0.2213], ["Ga", 0.1667, 0.3333, 0.2213], ["Ga", 0.3333, 0.6667, 0.2213], ["Ga", 0.3333, 0.1667, 0.2213], ["Ga", 0.5, 0.5, 0.2213], ["Ga", 0.6667, 0.8333, 0.2213], ["Ga", 0.5, 0.0, 0.2213], ["Ga", 0.6667, 0.3333, 0.2213], ["Ga", 0.8333, 0.6667, 0.2213], ["Ga", 0.8333, 0.1667, 0.2213], ["N", 0.1667, 0.6667, 0.2349], ["N", 0.3333, 1.0, 0.2349], ["N", 0.1667, 0.1667, 0.2349], ["N", 0.3333, 0.5, 0.2349], ["N", 0.5, 0.8333, 0.2349], ["N", 0.5, 0.3333, 0.2349], ["N", 0.6667, 0.6667, 0.2349], ["N", 0.8333, 1.0, 0.2349], ["N", 0.6667, 0.1667, 0.2349], ["N", 0.8333, 0.5, 0.2349], ["N", 0.0, 0.8333, 0.2349], ["N", 1.0, 0.3333, 0.2349], ["H", 0.3333, 1.0, 0.2567], ["H", 0.1667, 0.1667, 0.2567], ["H", 0.3333, 0.5, 0.2567], ["H", 0.5, 0.8333, 0.2567], ["H", 0.6667, 0.6667, 0.2567], ["H", 0.6667, 0.1667, 0.2567], ["H", 0.8333, 0.5, 0.2567], ["H", 0.0, 0.8333, 0.2567], ["H", 1.0, 0.3333, 0.2567], ["Zr", 0.0089, 0.3381, 0.6584], ["O", 0.6741, 0.1442, 0.8126], ["O", 0.6622, 0.0284, 0.9188], ["O", 0.0189, 0.2539, 0.8527], ["Zr", 0.0645, 0.0582, 0.7142], ["O", 0.9328, 0.487, 0.8144], ["O", 0.6412, 0.4468, 0.9046], ["O", 0.8639, 0.186, 0.9598], ["O", 0.785, 0.9411, 0.8047], ["O", 0.3537, 0.356, 0.9064], ["Zr", 0.0148, 0.3611, 0.9348], ["Zn", 0.7357, 0.2505, 0.7737], ["O", 0.7415, 0.0681, 0.86], ["O", 0.8707, 0.6377, 0.858], ["Zr", 0.5095, 0.838, 0.9393], ["O", 0.1569, 0.9506, 0.9067], ["Zn", 0.8396, 0.1878, 0.7243], ["O", 0.1768, 0.3559, 0.6356], ["Zn", 0.4932, 0.6523, 0.6554], ["O", 0.0484, 0.1997, 0.9096], ["O", 0.294, 0.1768, 0.637], ["O", 0.4731, 0.738, 0.7272], ["O", 0.657, 0.3654, 0.79], ["Zn", 0.2513, 0.1937, 0.8137], ["O", 0.4596, 0.884, 0.7959], ["Zn", 0.8912, 0.0296, 0.8802], ["O", 0.1644, 0.957, 0.6884], ["O", 0.0728, 0.9215, 0.7419], ["O", 0.5757, 0.4041, 0.8452], ["O", 0.6656, 0.3262, 0.9615], ["Zr", 0.483, 0.2792, 0.7141], ["O", 0.3252, 0.8095, 0.6927], ["Zn", 0.156, 0.1679, 0.9404], ["O", 0.9833, 0.6877, 0.6938], ["Zr", 0.8256, 0.4929, 0.8904], ["Zr", 0.5234, 0.9473, 0.7209], ["O", 0.0944, 0.8308, 0.8261], ["O", 0.98, 0.4648, 0.635], ["O", 0.4797, 0.1235, 0.8575], ["Zr", 0.1628, 0.8355, 0.7212], ["O", 0.3436, 0.5023, 0.6885], ["O", 0.5066, 0.4995, 0.6356], ["O", 0.7837, 0.3612, 0.8574], ["Zn", 0.8334, 0.0109, 0.9409], ["O", 0.295, 0.5193, 0.8542], ["O", 0.3533, 0.6863, 0.6379], ["Zr", 0.9213, 0.4895, 0.7089], ["O", 0.4941, 0.1505, 0.9105], ["O", 0.6655, 0.8304, 0.6367], ["O", 0.7171, 0.4335, 0.6985], ["Zr", 0.3225, 0.6794, 0.879], ["O", 0.2817, 0.2298, 0.8568], ["Zn", 0.9435, 0.1115, 0.7795], ["O", 0.5057, 0.499, 0.9615], ["O", 0.3835, 0.1495, 0.7932], ["Zr", 0.9696, 0.8248, 0.9361], ["O", 0.8664, 0.8997, 0.9128], ["Zr", 0.0543, 0.8135, 0.8701], ["Zr", 0.2771, 0.2938, 0.6657], ["Zn", 0.4886, 0.3754, 0.779], ["O", 0.9598, 0.9281, 0.8564], ["O", 0.3639, 0.6632, 0.9617], ["O", 0.8273, 0.1534, 0.6387], ["O", 0.1515, 0.8515, 0.9596], ["Zr", 0.5555, 0.0273, 0.8819], ["O", 0.8045, 0.6855, 0.8023], ["Zr", 0.6164, 0.9404, 0.8201], ["O", 0.8364, 0.6581, 0.6382], ["O", 0.3106, 0.1495, 0.9583], ["O", 0.3461, 0.3844, 0.7988], ["O", 0.6664, 0.3282, 0.6388], ["Zn", 0.2892, 0.5047, 0.8108], ["O", 0.3554, 0.9461, 0.7413], ["Zn", 0.3348, 0.843, 0.6515], ["O", 0.1972, 0.5909, 0.7959], ["Zr", 0.8684, 0.2712, 0.8334], ["O", 0.4675, 0.6786, 0.9107], ["O", 0.6648, 0.0918, 0.7466], ["O", 0.6357, 0.6514, 0.6837], ["Zr", 0.321, 1.0, 0.9337], ["O", 0.6711, 0.862, 0.9629], ["O", 0.4787, 0.3444, 0.6769], ["Zn", 0.6878, 0.2051, 0.9364], ["O", 0.1652, 0.7021, 0.8649], ["Zn", 0.6611, 0.4845, 0.9456], ["O", 0.4565, 0.9693, 0.9619], ["O", 0.1624, 0.8293, 0.6362], ["Zn", 0.3768, 0.9832, 0.7817], ["O", 0.1866, 0.3491, 0.9597], ["O", 0.8233, 0.665, 0.9605], ["O", 0.0266, 0.4957, 0.962], ["Zn", 0.5351, 0.212, 0.8203], ["O", 0.9569, 0.1226, 0.7385], ["O", 0.5048, 0.0145, 0.6377], ["Zr", 0.2761, 0.6211, 0.7082], ["O", 0.0871, 0.4846, 0.6894], ["O", 0.9303, 0.2684, 0.7923], ["Zn", 0.1222, 0.67, 0.8216], ["Zn", 0.0259, 0.4678, 0.777], ["O", 0.4857, 0.8442, 0.8573], ["O", 0.1923, 0.487, 0.9077], ["Zr", 0.4701, 0.2897, 0.8785], ["Zr", 0.7655, 0.5147, 0.822], ["O", 0.5203, 0.4397, 0.7398], ["Zr", 0.6472, 0.1668, 0.6637], ["O", 0.0018, 0.0045, 0.9615], ["O", 0.856, 0.3501, 0.9127], ["O", 0.0731, 0.0674, 0.7974], ["Zr", 0.8111, 0.9715, 0.6615], ["O", 0.6713, 0.9987, 0.6871], ["O", 0.3829, 0.8689, 0.9076], ["O", 0.8393, 0.2818, 0.6885], ["O", 0.5263, 0.1256, 0.6984], ["O", 0.9026, 0.906, 0.6893], ["Zr", 0.9406, 0.8839, 0.8143], ["Zr", 0.3643, 0.5014, 0.9351], ["Zr", 0.0117, 0.8294, 0.6611], ["O", 0.1262, 0.6349, 0.7334], ["O", 0.8857, 0.3877, 0.7462], ["O", 0.057, 0.1867, 0.6788], ["O", 0.9662, 0.6838, 0.9076], ["Zr", 0.19, 0.3272, 0.8761], ["Zn", 0.5307, 0.5952, 0.7183], ["O", 0.2753, 0.2106, 0.7102], ["Zr", 0.6694, 0.5139, 0.6629], ["O", 0.9661, 0.9619, 0.6357]]}, "definitions": "The barrier for holes is the channel's valence edge less the insulator's, and that for electrons is the insulator's conduction edge less the channel's. By our own rule, the glass's valence edge passes over one filled level for every 20 anions, which in oxides usually puts it 0.2 to 0.7 eV under the highest, and with nitrogen can put it further. Its conduction edge passes over up to as many empty levels that are spread over fewer than ten atoms.", "run_times": ["r²SCAN and HSE06 on the channel's crystal (4 atoms): 11 s on 16 vCPUs (Intel Xeon).", "melt, quench and vibrations of the glass with PET-MAD, 6 runs (109 atoms): 2,096 to 2,521 s each on 4 vCPUs (AMD EPYC).", "r²SCAN relaxation of the glass in the DFT code, 6 runs (109 atoms): 171 to 1,187 s each on 16 vCPUs (AMD EPYC, Intel Xeon).", "levels of the glass in the DFT code, once with HSE06 and twice with dielectric-dependent PBE0, 6 runs (109 atoms): 314 to 492 s each on 16 vCPUs (AMD EPYC, Intel Xeon).", "melt and quench of the insulator on the channel with PET-MAD, 10 runs (294 atoms): 824 to 2,091 s each on 16 vCPUs (AMD EPYC, Intel Xeon).", "r²SCAN relaxation of the stack in the DFT code, 10 runs (384 atoms): 339 to 1,074 s each on 16 vCPUs (AMD EPYC, Intel Xeon)."]}